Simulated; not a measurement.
{"formula": "CsRbAuAs", "space_group": "Ama2", "property": "effective masses", "method": {"name": "r²SCAN+rVV10 without spin–orbit coupling or phonons, as the bare bands' conductivity masses, averaged over each edge's carriers at 300 K", "program": "The DFT code and BoltzTraP2 26.3.1", "known_error": "In our tests against HSE06 with spin–orbit coupling, r²SCAN's mean masses were 8% off for the electrons of 12 semiconductors and 13% off for the holes of nine, which were mostly too light."}, "notes": ["A carrier's mass is the harmonic mean over directions.", "The distance to the next band is the least at one k-point, among the states within 0.1 eV of the edge.", "Spin–orbit coupling on its heavy atoms can change the masses markedly.", "Coordinates of k are in the reciprocal axes of the conventional cell.", "The remaining notes are on the crystal's structure and ground state.", "The gap in r²SCAN+rVV10 is typically 20 to 30% too narrow, by our tests."], "caution": "The crystal's structure or ground state is in some doubt; see the notes after the results.", "values": {"electron_mass_mₑ": 0.51, "electron_masses_by_direction_mₑ": {"along a": 0.39, "along b": 0.55, "along c": 0.69}, "electron_density_of_states_mass_mₑ": 1.0, "effective_density_of_conduction_states_at_300_K_per_cm3": 2.7e+19, "conduction_bottom_at": "zone-boundary point k = (0, 0.5, 0.5)", "distance_to_the_next_conduction_band_eV": 0.3, "hole_mass_mₑ": 2.0, "hole_masses_by_direction_mₑ": {"along c": 1.3, "along a": 2.7, "along b": 2.8}, "hole_density_of_states_mass_mₑ": 2.0, "effective_density_of_valence_states_at_300_K_per_cm3": 7.1e+19, "valence_top_at": "Γ", "distance_to_the_next_valence_band_eV": 0.67}, "structure": {"cell": {"a": 6.514, "b": 7.768, "c": 10.679}, "sites": [["Cs", "4b", 0.25, 0.1531, 0], ["Rb", "4b", 0.25, 0.1553, 0.3408], ["Au", "4a", 0, 0, 0.6754], ["As", "4b", 0.25, 0.2436, 0.6671]], "relaxed_in": "r²SCAN+rVV10", "starting_structure": "a calculated one from the Open Quantum Materials Database"}, "ground_state": {"method": "r²SCAN+rVV10", "program": "dft", "energy_above_hull_meV_per_atom": 7, "magnetic_order": "none"}, "notes_on_the_results": {"notes": ["The conduction band comes within 0.02 eV of its bottom at Γ too.", "The remaining notes are on the crystal's structure and ground state.", "Another structure of this formula, one from OQMD in space group P2_1/m, lies 5 meV per atom below the crystal."]}, "run_times": {"this_property": ["r²SCAN+rVV10 single point with band energies (8 atoms, 36 k-points, bands at 42 k-points): 26 s on 4 vCPUs (Intel Xeon).", "r²SCAN+rVV10 single point with band energies, 5 runs (8 atoms, 36 k-points): from 13 s (bands at 240 k-points) to 32 s (bands at 320 k-points) on 16 vCPUs (Intel Xeon), summing to 1.8 min.", "BoltzTraP2, band interpolation and Boltzmann transport (8 atoms, 4 bands, 673 irreducible k-points): 24 s on 4 vCPUs (AMD EPYC).", "Together these used 33 vCPU-minutes."]}}